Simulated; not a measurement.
{"formula": "BaCu2", "space_group": "P6/mmm", "property": "Bader charges", "method": {"name": "r²SCAN, with Bader's analysis of the density", "program": "our DFT code", "known_error": "In our tests on over 100 crystals, our DFT code's and VASP's mean charges of an element differed by 0.01 e in the median, and by about 0.3 e at most, in perchlorates, where our DFT code's match a calculation with all the electrons."}, "notes": ["A Bader charge is not an oxidation state: in a salt it's usually smaller, and in an alloy it also counts how the atoms share the space.", "Our own script averages the atoms' charges, and gives any maximum of the density on a bond between two like atoms of a non-metal or metalloid to those atoms.", "Electrons between the atoms, as in an electride, count as an atom's unless the density has a maximum there."], "values": {"mean_charges_e": {"Ba": 1.18, "Cu": -0.59}, "mean_basin_volumes_Å3": {"Ba": 27.9, "Cu": 22.8}}, "structure": {"cell": {"a": 4.357, "c": 4.479}, "sites": [["Ba", "1a", 0, 0, 0], ["Cu", "2d", "1/3", "2/3", 0.5]], "relaxed_in": "r²SCAN", "starting_structure": "a calculated one, made by putting other elements into a structure from the Materials Project or the Crystallography Open Database and relaxing it with the learned potential PET-OMat"}, "ground_state": {"method": "r²SCAN", "program": "our DFT code", "energy_above_hull_meV_per_atom": 42, "magnetic_order": "none"}, "run_times": {"this_property": ["Our DFT code, r²SCAN single point with Bader charges (3 atoms, 15×15×15 k-mesh): 12 s on 4 vCPUs (AMD EPYC)."]}}